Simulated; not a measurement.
{"formula": "Ba2CaCoV2F14", "space_group": "C2/c", "property": "effective masses", "method": {"name": "r²SCAN+U without spin–orbit coupling or phonons, as the bare bands' conductivity masses, averaged over each edge's carriers at 300 K", "program": "The DFT code and BoltzTraP2 26.3.1"}, "notes": ["A carrier's mass is the harmonic mean over directions.", "The distance to the next band is the least at one k-point, among the states within 0.1 eV of the edge.", "The masses are averaged over magnetic domains.", "The moments are held in their order, which a real crystal may have lost at 300 K. Another order, even of nearly the same energy, can halve or double a heavy mass.", "Values are capped at 50 mₑ. A heavier mass is only rough, and the interpolation's noise can make it far too light.", "These masses can depend strongly on the U, and with the same U two codes differed by a quarter in one of our tests. Real carriers in such a crystal may hop as small polarons, which are left out.", "The remaining notes are on the crystal's structure and ground state.", "In our tests on five chlorides and bromides, the gap in r²SCAN with a U was up to 1.5 eV too narrow. We have tested no fluoride, whose gap may be several eV too narrow.", "r²SCAN+U can choose the wrong magnetic order, or give one to a crystal that really has none."], "caution": "Some of these results are doubtful; see the notes after them.", "structure": {"cell": {"a": 13.726, "b": 5.357, "c": 14.858, "beta": 91.6}, "sites": [["Ba", "8f", 0.1916, 0.4565, 0.1198], ["Ca", "4e", 0, 0.943, 0.25], ["Co", "4a", 0, 0, 0], ["V", "8f", 0.1187, 0.4983, 0.3764], ["F", "8f", 0.0108, 0.41, 0.6579], ["F", "8f", 0.0567, 0.0874, 0.1206], ["F", "8f", 0.0838, 0.308, 0.4858], ["F", "8f", 0.1238, 0.2046, 0.9529], ["F", "8f", 0.1264, 0.2185, 0.2976], ["F", "8f", 0.1613, 0.2827, 0.7758], ["F", "8f", 0.2498, 0.45, 0.4165]], "relaxed_in": "r²SCAN+U (U = 2.3 eV on Co and 1 eV on V)", "starting_structure": "a calculated one from the Materials Project"}, "values": {"electron_mass_mₑ": "over 50", "electron_masses_by_direction_mₑ": {"along a": "over 50", "along b": "over 50", "along c": "over 50"}, "electron_density_of_states_mass_mₑ": 30, "effective_density_of_conduction_states_at_300_K_per_cm3": 4.2e+21, "distance_to_the_next_conduction_band_of_its_spin_eV": 0.01, "hole_mass_mₑ": "over 50", "hole_masses_by_direction_mₑ": {"along a": "over 50", "along b": "over 50", "normal to the ab plane": "over 50"}, "hole_density_of_states_mass_mₑ": 24, "effective_density_of_valence_states_at_300_K_per_cm3": 2.9e+21, "distance_to_the_next_valence_band_of_its_spin_eV": 0.0}, "ground_state": {"method": "r²SCAN+U", "program": "dft", "energy_above_hull_meV_per_atom": 0, "magnetic_order": "antiferromagnetic"}, "notes_on_the_results": {"notes": ["Electrons: 840 mₑ along a, 3300 along b and over 100000 along c, with a harmonic mean of 2000. Their density-of-states mass, with all bands and valleys, is 30.5 mₑ. At the edge's own wavevector, the next band of its spin lies 0.01 eV higher. Among the states within 0.1 eV of the edge, that vertical distance is no smaller.", "Holes: 110 mₑ along a, 570 along b and over 13000 normal to the ab plane, with a harmonic mean of 270. Their density-of-states mass, with all bands and valleys, is 23.6 mₑ. At the edge's own wavevector, the next band of its spin lies 0.02 eV lower. Among the states within 0.1 eV of the edge, that vertical distance falls to zero.", "The gap of these bands, 1.84 eV, is well under HSE06's, 3.65, but HSE06 can overstate the gaps of such compounds, so either may be the nearer.", "The magnetic cell is twice as large as the crystal's primitive cell. That folds the bands, so the next band can be the same one, brought from another wavevector.", "The interpolation failed our checks on a uniform k-mesh of 64 points, so these masses are from one of 140, with any finer points near the band edges."], "on_the_method": {"known_error": "We have no test on magnets or on bands as narrow as its electrons' and holes', whose masses depend strongly on the functional and the U, and whose real carriers often hop as small polarons."}}, "run_times": {"this_property": ["r²SCAN+U single point with band energies, 14 runs (80 atoms, 48 k-points, spin-polarised): from 1.8 min (bands at 1 k-point) to 9.2 min (bands at 160 k-points) on 16 vCPUs (AMD EPYC), summing to 88 min.", "BoltzTraP2, band interpolation and Boltzmann transport, 2 runs (80 atoms, 24 bands): 3 s (36 irreducible k-points) and 4 s (137 irreducible k-points) on 4 vCPUs (AMD EPYC).", "Together these used 23 vCPU-hours."]}}